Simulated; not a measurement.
{"property": "adsorption energy", "adsorbate": "SiH3(NMe2)", "adsorbate_name": "(dimethylamino)silane", "adsorbate_formula": "C2H9NSi", "surface": "bare Ru(0001)", "series": ["Adsorption of the dimethylaminosilanes on bare Ru(0001), changing the number of amino groups", "Adsorption of the monoaminosilanes on bare Ru(0001), changing the amino group", "Adsorption of SiH3(NMe2) on the close-packed faces of bare metals, changing the metal", "Adsorption of SiH3(NMe2) on the metals, nitrides and oxides that meet in selective deposition, changing the surface", "Adsorption of SiH3(NMe2) on Ru(0001), changing how the surface is ended"], "definition": "The energy of the slab with one adsorbate, less those of the relaxed clean slab and the free adsorbate, so that a negative one means binding. It has no zero-point, thermal or spin–orbit term.", "method": "Plane-wave PAW DFT, with a dipole correction and Gaussian smearing of 0.2 eV, extrapolated to none. r²SCAN+rVV10 relaxed the slabs at a cutoff of 570 eV with a shifted 2×2 mesh, and their energies are single points with a shifted 3×3 mesh. rev-vdW-DF2 and vdW-DF2 each relaxed the lowest structure and its references again, with no search of its own (so a looser form may be lower in it) and with the slab scaled to its own lattice, at 510 eV (570 for vdW-DF2). The free adsorbate is in a box, at Γ with 0.01 eV of smearing, relaxed from a conformer that the learned potential OrbMol chose. The DFT code's cutoffs are the middle of a smooth edge, and its single points have its search for lower electronic states. The slab's runs have no spin.", "slab": "The slab was cut from the bulk crystal, with 4 atomic layers. The lowest 2 are held at the bulk's places. Its cell has 64 Ru, and one adsorbate on one side, which is 0.99 per nm².", "search": "The learned potential PET-MAD with D3 and another learned potential proposed poses from 240 starts and 48 further moves. DFT took a few steps in 6 trials, and went on to relax 4. The search was for the whole molecule, and didn't look for its reactions, whose products may lie much lower. Starts were put in contact, so a barrier may lie between the gas and a structure here.", "known_errors": "Against 21 measured energies of atoms, CH₃, CO and NO on late transition metals, most at a higher coverage than ours, r²SCAN+rVV10 failed our check. It missed them by 0.55 eV on average (23% of their mean), always binding too strongly, and changes between like cases by 0.14 eV (38%). The other methods' errors in the energies were 20% in rev-vdW-DF2, 8% in vdW-DF2 and 8% in RPBE. For CO and NO alone r²SCAN+rVV10's error was 51%, and it put CO on another site on 4 of 5 metals where it is measured on top. None of those adsorbates had Si. Against the RPA on its own structures, on Cu, Ru, Mo and TiN, r²SCAN+rVV10 bound molecules more strongly by 0.42 eV on average (44%, in 38 cases), and atoms and radicals by 0.45 eV (12%, in 17). rev-vdW-DF2 did so by 21% and 13%. In 70 random cases, two searches that were at least as thorough as this one differed by over 0.05 eV in five (by up to 1.2 eV, or about 50%), and in a sixth only one of them found a minimum with the molecule whole. So a lower structure is missed in a few per cent or more. In 25 cases, 1.3 to 2 times the area moved the energy by 0.02 eV on average (1%), and 0.19 at most. On ten metallic faces two more held layers moved CO's and O's energies by 0.06 eV on average (2%), and by 0.13 at most.", "outcome": "No start stayed whole when DFT relaxed it, even one that began with no bond to the surface, so there is no value for the whole adsorbate. The rest is for the lowest product of those starts or of the same at other sites, which needn't be the lowest that there is.", "energy_of_that_product_eV": {"r²SCAN+rVV10": -4.33, "rev-vdW-DF2": -3.88, "vdW-DF2": null}, "why_null": {"vdW-DF2": "It didn't keep this form in that functional. It is split into C2H7NSi (bonded to the surface's Ru) and 2 × H (bonded to the surface's Ru). Within the adsorbate 2 Si–H bonds opened."}, "agreement": "The 2 functionals agree on the sign. They span 0.45 eV, or 10% of r²SCAN+rVV10's value.", "in_r²SCAN+rVV10": {"geometry": {"about": "A bond here is a distance within 0.4 Å of the sum of two covalent radii, or 0.3 Å with H.", "binding": "It is split into C2H6NSi (bonded to the surface's Ru) and 3 × H (bonded to the surface's Ru). Within the adsorbate 3 Si–H bonds opened.", "bonds_to_the_surface": {"adsorbate Si (which had bonds to 3 H and 1 N) to surface Ru": {"ang": [2.32, 2.35, 2.36], "bond_index_ICOBI": [0.47, 0.57, 0.55]}, "adsorbate H (which had bonds to 1 Si) to surface Ru": {"ang": [1.67, 1.8, 1.81, 1.93, 1.94, 1.95, 1.95], "bond_index_ICOBI": [0.39, 0.28, 0.28, 0.21, 0.2, 0.2, 0.2]}}, "height_of_its_lowest_Si_over_the_outermost_Ru_ang": 1.75, "its_most_changed_bonds_free_and_adsorbed_ang": {"Si–N": [[1.717, 1.693]]}, "largest_move_in_the_slab_but_for_H_ang": {"Ru": 0.13}, "shortest_distance_to_its_periodic_images_ang": 5.43}, "rVV10's_term_within_the_whole_eV": -0.49, "bader_charges_e": {"net_on_the_adsorbate's_atoms": 0.05, "at_its_closest_bonds_before_and_after": {"adsorbate Si (which had bonds to 3 H and 1 N)": [2.9, 1.64], "adsorbate H (which had bonds to 1 Si)": [-0.7, -0.33], "surface Ru": [-0.06, -0.19]}}, "dipole_of_the_free_adsorbate_debye": 1.03, "work_function_clean_and_covered_eV": [5.15, 4.19], "d_band_centre_of_the_clean_site_from_the_fermi_level_eV": {"Ru": -1.59}, "other_relaxed_structures": [{"binding": "It is split into C2H6NSi (bonded to the surface's Ru) and 3 × H (bonded to the surface's Ru). Within the adsorbate 3 Si–H bonds opened.", "energy_from_the_same_zero_eV": -4.14}], "structure": {"about": "In Å, from the slab's nearest atom, with z along the outward normal.", "cell_ang": [[10.788, 0.0, 0.0], [-5.394, 9.343, 0.0], [0.0, 0.0, 27.0]], "adsorbate": ["Si 0.00 -1.60 1.68", "H 0.01 0.26 1.65", "H -2.69 -3.19 1.04", "H 2.67 -3.18 1.04", "C 0.06 -3.01 4.00", "N -0.01 -1.71 3.37", "C -0.15 -0.61 4.31", "H -0.85 -3.21 4.59", "H 0.93 -3.07 4.67", "H 0.16 -3.80 3.25", "H -1.05 -0.72 4.91", "H 0.71 -0.57 4.98", "H -0.21 0.34 3.78"], "nearest_atoms_of_the_slab": ["Ru 0.00 0.00 0.00", "Ru 1.39 -2.46 -0.01", "Ru -1.40 -2.47 -0.01", "Ru -4.07 -2.42 -0.07", "Ru 4.07 -2.42 -0.07", "Ru -2.70 -4.78 -0.08", "Ru 2.70 -4.78 -0.08", "Ru 1.36 2.27 -0.09", "Ru -1.37 2.27 -0.09", "Ru 2.73 -0.07 -0.09", "Ru -2.73 -0.07 -0.09", "Ru 0.00 -4.79 -0.09", "Ru -5.40 -4.77 -0.10", "Ru 2.69 -1.65 -2.13", "Ru -2.69 -1.65 -2.13", "Ru 1.34 -3.99 -2.14", "Ru -4.04 -3.98 -2.14", "Ru -1.34 -3.99 -2.15", "Ru 4.04 -3.98 -2.14", "Ru 0.00 -1.66 -2.16"]}}, "as_the_other_functionals_relaxed_it": {"rev-vdW-DF2": {"lattice_longer_by_percent": 0.5, "bond_from_its_Si_to_Ru_ang": 2.34}}, "orbital_levels_from_the_vacuum_eV": {"about": "An empty level within 1.2 eV of the vacuum is left out.", "r²SCAN+rVV10": {"free_adsorbate": {"highest_filled": -5.36}}}, "runs_below": "They are those on the slab with its adsorbate, and any that ran out of memory. The references' had like inputs, and are left out with their warnings. The first steps were stopped after six on purpose, which the DFT code can call a failure.", "run_times": ["relaxations with a learned potential, and not DFT (77 atoms): 30 s on one shared H100.", "search for poses with the learned potential PET-MAD-S 1.6.0 and D3 (77 atoms): 872 s on 16 vCPUs (AMD EPYC).", "r²SCAN+rVV10 first steps from several poses in the DFT code, 2 runs (77 atoms): 266 to 1,015 s each on 8 vCPUs (AMD EPYC).", "r²SCAN+rVV10 relaxation, 4 runs (77 atoms): 149 to 966 s each on 8 vCPUs (AMD EPYC, Intel Xeon).", "r²SCAN+rVV10 single point, 2 runs (77 atoms): 392 to 751 s each on 8 vCPUs (AMD EPYC).", "rev-vdW-DF2 relaxation (77 atoms): 611 s on 8 vCPUs (AMD EPYC).", "rev-vdW-DF2 single point (77 atoms): 117 s on 8 vCPUs (AMD EPYC).", "vdW-DF2 relaxation (77 atoms): 902 s on 8 vCPUs (AMD EPYC).", "vdW-DF2 single point (77 atoms): 171 s on 8 vCPUs (AMD EPYC)."]}